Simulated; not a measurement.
{"formula": "ZnIn2Se2S2", "space_group": "C2", "property": "spin–orbit splittings at the band edges", "method": {"name": "r²SCAN with spin–orbit coupling", "program": "dft", "known_error": "In our tests on 11 semiconductors with no atom heavier than tellurium, r²SCAN's split-off energies were typically 5% under the measured ones (in Carrier and Wei, arXiv:cond-mat/0403409), while its gaps are usually too narrow, and its spin splittings have had only one test against measurement (Sakano et al., arXiv:1205.3005)."}, "notes": ["The bands, and so the gap, were made self-consistent with spin–orbit coupling, with no atom moved.", "The remaining notes are on the crystal's structure and ground state.", "The gap in r²SCAN+rVV10 is typically 20 to 30% too narrow, by our tests."], "structure": {"cell": {"a": 7.849, "b": 11.291, "c": 5.585, "beta": 134.44}, "sites": [["Zn", "2a", 0, 0, 0], ["In", "2a", 0, 0.503, 0], ["In", "2b", 0, 0.7586, 0.5], ["Se", "4c", 0.2104, 0.1372, 0.477], ["S", "4c", 0.2469, 0.3772, 0.9741]], "relaxed_in": "r²SCAN+rVV10", "starting_structure": "a calculated one from the Open Quantum Materials Database"}, "values": {"r²SCAN_gap_without_the_coupling_eV": 1.67, "r²SCAN_gap_with_the_coupling_eV": 1.63, "valence_top_at": "Γ", "conduction_bottom_at": "Γ", "valence_split_off_energy_eV": 0.23, "valence_spin_splitting_meV": 0, "valence_spin_splitting_coefficient_α_eV_Å": 0.09, "conduction_spin_splitting_meV": 0, "conduction_spin_splitting_coefficient_α_eV_Å": 0.11}, "ground_state": {"method": "r²SCAN+rVV10", "program": "dft", "energy_above_hull_meV_per_atom": 20, "magnetic_order": "none"}, "notes_on_the_results": {"notes": ["Without the coupling, the valence edge at Γ has three levels within 205 meV. With it, the second pair of levels there lies 163 meV lower than the first, and the third 352 meV lower. That fits one threefold level which the crystal field has split, with a split-off energy of 230 meV, though the levels' orbitals weren't examined.", "Without the coupling, the conduction edge isn't a threefold level that lies clear of the other bands, so it gets no split-off energy.", "Spins at the valence edge: the band's two branches lie within 1 meV of each other. Near Γ they part by 2αk, with a linear coefficient α of 0.09 eV Å roughly along [1 0 3], under 0.05 along [3 0 2], and next to nothing at right angles to both. The spins mix Rashba's pattern with a radial one. Their component along any one axis makes up at most 83% of their squared length, with each direction of k weighted by its splitting squared. Rashba's pattern makes up 81% of the spins' squared length, with the same weights.", "Spins at the conduction edge: the band's two branches lie within 1 meV of each other. Near Γ they part by 2αk, with a linear coefficient α of 0.11 eV Å roughly along [1 0 3], 0.06 roughly along [3 0 1], and next to nothing at right angles to both. The spins circle round the point at right angles to k, in Rashba's pattern. Their component along any one axis makes up at most 79% of their squared length, with each direction of k weighted by its splitting squared. Rashba's pattern makes up 89% of the spins' squared length, with the same weights."]}, "run_times": {"this_property": ["r²SCAN single point, 2 runs (7 atoms): 9 s (48 k-points) and 21 s (224 k-points) on 4 vCPUs (AMD EPYC).", "r²SCAN single point with band energies, 2 runs (7 atoms, 48 k-points): 10 s (bands at 5 k-points) and 19 s (bands at 94 k-points) on 4 vCPUs (AMD EPYC).", "r²SCAN+SOC single point with band energies (7 atoms, 48 k-points, with a search for the band edges over many further k-points): 28 s on 16 vCPUs (AMD EPYC).", "Together these used 11 vCPU-minutes."]}}